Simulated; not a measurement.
{"formula": "Sc2AuAl", "space_group": "Amm2", "property": "plasma frequency and Fermi velocity", "method": {"name": "r²SCAN", "program": "The DFT code and BoltzTraP2 26.3.1", "known_error": "In our tests on 28 metals, its plasma frequencies missed the measured ones by 13% in the median and were mostly too high, most of all in the magnets Fe and FeSn, at 1.7 and 2.6 times the measured."}, "notes": ["BoltzTraP2 interpolated the bands from 430 irreducible k-points. The sums over the Fermi surface are at 300 K, without spin–orbit coupling. The plasma frequency is Drude's, unscreened. All electrons are taken to have one mean free path λ, which isn't calculated. Correlations that make electrons heavier are left out.", "These are the figures of the magnetic order that is given, and can change much with that order."], "caution": "The crystal's structure or ground state is in some doubt; see the notes after the results.", "structure": {"cell": {"a": 4.365, "b": 3.448, "c": 10.702}, "sites": [["Sc", "2a", 0, 0, 0], ["Sc", "2b", 0.5, 0, 0.308], ["Au", "2a", 0, 0, 0.7304], ["Al", "2b", 0.5, 0, 0.582]], "relaxed_in": "r²SCAN", "starting_structure": "a calculated one from the Alexandria database"}, "values": {"plasma_frequency_eV": 3.54, "rms_fermi_velocity_1e5_m_per_s": 4.05, "resistivity_times_mean_free_path_1e-16_ohm_m2": 16.8, "lowest_plasma_frequency_eV": 2.59, "highest_plasma_frequency_eV": 4.68, "resistivity_times_mean_free_path_along_best_axis_1e-16_ohm_m2": 10.8, "resistivity_times_mean_free_path_along_worst_axis_1e-16_ohm_m2": 29.1, "spin_polarisation_of_current_percent": -9}, "ground_state": {"method": "r²SCAN", "program": "dft", "energy_above_hull_meV_per_atom": 41, "magnetic_order": "ferromagnetic", "kind_of_order_is_decided_in_this_method": false}, "notes_on_the_results": {"notes": ["The plasma frequency is 4.68 eV along b, 2.99 along a and 2.59 along c, with a root mean square of 3.54.", "The resistivity times λ is 10.8 × 10⁻¹⁶ Ω m² along b, 19.4 along a and 29.1 along c, with a harmonic mean of 16.8.", "The mean plasma frequency is 2.38 eV for the majority spin and 2.62 eV for the minority spin, which add in squares. In these sums the two spins have 0.30 and 0.29 states per eV and atom, with root-mean-square velocities of 3.82 and 4.27 × 10⁵ m/s. With one relaxation time, the current's spin polarisation is 9%, in favour of the minority spin.", "The remaining notes are on the crystal's structure and ground state.", "The magnetic order is undecided, since the lowest states are too close to rank with confidence. DFT often gives a metal weak moments that the real one lacks, so this one's may not be real."]}, "run_times": {"this_property": ["r²SCAN single point with band energies, 3 runs (4 atoms, 2,700 k-points, spin-polarised): from 44 s (bands at 320 k-points) to 60 s (bands at 168 k-points) on 16 vCPUs (Intel Xeon), summing to 2.5 min.", "BoltzTraP2, band interpolation and Boltzmann transport, 2 runs (4 atoms, 10 bands): 7 s (430 irreducible k-points) and 8 s (168 irreducible k-points) on 4 vCPUs (AMD EPYC).", "Together these used 42 vCPU-minutes."]}}